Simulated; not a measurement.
{"formula": "Ba(IO3)2·H2O", "space_group": "C2/c", "property": "the elastic constants, and the bulk, shear and Young's moduli", "method": {"name": "small strains, starting from the crystal as relaxed in optB88-vdW", "program": "VASP 6.6.1", "run_in": "optB88-vdW", "as_run": ["VASP strained the relaxed crystal, in optB88-vdW."], "in_general": "The cell is strained slightly along each independent direction, its atoms are relaxed, and the elastic constants are read from the stresses, in the ground state's own method and magnetic order. The moduli are Hill's means for a dense polycrystal at 0 K. They say how a perfect crystal gives at first, and nothing of when it yields or breaks. Our DFT code, VASP or ABINIT gives the forces and stresses, and our own scripts fit the constants to them. Outside our DFT code they also relax the atoms, and they correct VASP's stress for its cutoff."}, "notes": ["VASP strained the relaxed crystal, in optB88-vdW."], "caution": "Some of these results are doubtful; see the notes after them.", "values": {"bulk_modulus_in_GPa": null, "shear_modulus_in_GPa": null, "Young's_modulus_in_GPa": null}, "structure": {"cell": {"a": 13.206, "b": 7.955, "c": 9.063, "beta": 131.5}, "sites": [["Ba", "4e", 0, 0.1383, 0.25], ["H", "8f", 0.0338, 0.2689, 0.8642], ["I", "8f", 0.1862, 0.4623, 0.6949], ["O", "4e", 0, 0.8011, 0.25], ["O", "8f", 0.0845, 0.3421, 0.0903], ["O", "8f", 0.1452, 0.0528, 0.6338], ["O", "8f", 0.1853, 0.4089, 0.4975]], "relaxed_in": "optB88-vdW", "starting_structure": "a measured one from the Crystallography Open Database"}, "notes_on_the_results": {"notes": ["Stiffness: a strain of about 1% moves atoms by up to 0.40 Å, too far for the stresses to be taken as linear in it, so there are no reliable elastic constants. The crystal is very soft along that motion, or unstable. Atoms of the site O1 move furthest, one of them roughly along [101], under the strain ε₂ = −1%, ε₄ = +1.5% (x along a and y in the plane of a and b).", "A linear fit to the stresses all the same gives, in GPa, C₁₁ = 61.4, C₁₂ = 20.4, C₁₃ = 19.7, C₂₂ = 45.7, C₂₃ = 28.0, C₃₃ = 93.5, C₄₄ = 3.9, C₅₅ = 12.8, C₆₆ = −7.0, C₁₅ = 2.0, C₂₅ = −5.3, C₃₅ = 2.1, C₄₆ = 14.1 (atoms relaxed under strains of about 1%, x along a and y in the plane of a and b). By those the crystal would be mechanically unstable. These numbers may be far off, and don't count as results."]}, "run_times": {"this_calculation": ["The learned potential PET-OMat, finite-difference Hessian to precondition DFT's relaxation, 8 runs (24 atoms): 10 to 13 s each on 4 vCPUs (Intel Xeon), summing to 91 s.", "VASP, optB88-vdW relaxation in a fixed cell for the elastic constants, 8 runs (24 atoms, 60 k-points): from 4.4 min (3 steps) to 85 min (24 steps) on 32 vCPUs, summing to 4.4 h.", "Together these used 142 vCPU-hours."]}}